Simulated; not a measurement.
{"formula": "Nb2NiSn", "space_group": "P4/mmm", "property": "orbital make-up of the electronic states", "method": {"name": "r²SCAN, with Löwdin's projections of the states", "program": "our DFT code", "known_error": "In our tests on 61 crystals, our DFT code and VASP agreed within 0.05 eV on a centre and 1 point on a share nine times in ten, but another choice of orbitals often changes a share by 10 to 60% of itself, and typically moves a centre by 0.1 eV, or by 0.3 for an early metal's d and 0.7 for a metal's p."}, "notes": ["Our DFT code projects the states on free atoms' orbitals, made orthogonal by Löwdin's method, and our own script averages over energy, so counts and shares are approximate.", "A shell's centre is the mean energy of the middle 80% of its filled states, over all its element's atoms, and its marks are the means around their 10% and 90% points. Its count includes its share of the bonds, so a formally empty shell has one too.", "Energies are from the Fermi level, and states are counted down to −12 eV, or −17 for Nb 4d, Sn 5s and Sn 5p. A shell may have gaps between its marks, so its centre is a mean and needn't be a level. Weight in a distant band can pull a mark far out, and the centre too.", "Densities of states are of both spins, and are converged to about 5%, except beside narrow peaks and in dips. Those at the Fermi level are averaged over about 0.1 eV, so beside a steep edge they take in its tail.", "The rest of the states lies in shells that aren't named, such as most elements' outer s, or in no orbital, as between the atoms. Most metals' empty p shells aren't projected on, so their neighbours' counts and shares take in part of that weight.", "These states are calculated without spin–orbit coupling, which would split Sn 5p."], "values": {"filled_shells": {"Nb 4d": {"electrons_per_atom": 4.4, "centre_eV": -2.24, "lower_mark_eV": -4.9, "upper_mark_eV": -0.4}, "Ni 3d": {"electrons_per_atom": 8.8, "centre_eV": -1.77, "lower_mark_eV": -3.0, "upper_mark_eV": -0.7}, "Sn 5s": {"electrons_per_atom": 1.2, "centre_eV": -8.6, "lower_mark_eV": -9.6, "upper_mark_eV": -5.5}, "Sn 5p": {"electrons_per_atom": 2.9, "centre_eV": -3.62, "lower_mark_eV": -5.5, "upper_mark_eV": -1.3}}, "states_at_the_fermi_level_per_eV_per_atom": 0.84, "mean_states_per_eV_per_atom_in_ranges_from_the_fermi_level": {"−1.5 to 0 eV": 1.18, "−0.3 to 0 eV": 0.94, "0 to 0.3 eV": 0.57, "0 to 1.5 eV": 0.53}, "shares_at_the_fermi_level_percent": {"Nb 4d": 56, "Ni 3d": 27, "Sn 5p": 5, "the rest": 12}, "states_at_the_fermi_level_per_eV_per_atom_of_its_element": {"Nb 4d": 0.93, "Ni 3d": 0.9, "Sn 5s": 0.008, "Sn 5p": 0.18}}, "structure": {"cell": {"a": 3.899, "c": 4.391}, "sites": [["Nb", "2e", 0, 0.5, 0.5], ["Ni", "1a", 0, 0, 0], ["Sn", "1c", 0.5, 0.5, 0]], "relaxed_in": "r²SCAN", "starting_structure": "a calculated one from the Alexandria database"}, "ground_state": {"method": "r²SCAN", "program": "our DFT code", "energy_above_hull_meV_per_atom": 111, "magnetic_order": "none"}, "notes_on_the_results": {"notes": ["Within 1.5 eV of the Fermi level the density of states, per eV and atom and averaged over about 0.1 eV, is highest (2.76) at the lower end of that range. Within 1.5 eV of the Fermi level it is lowest (0.39) at +0.70 eV."]}, "run_times": {"this_property": ["Our DFT code, r²SCAN single point with density of states (4 atoms, 648 k-points, 4,335-point k-mesh for the density of states): 23 s on 4 vCPUs (AMD EPYC)."]}}